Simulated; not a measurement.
{"formula": "NiV2Se6", "space_group": "C2/m", "property": "band gap", "method": {"name": "HSE06, without phonons or spin–orbit coupling", "program": "dft", "known_error": "In our tests HSE06 closed several narrow gaps, of up to 0.3 eV, and an optical one of 0.75 eV. A zero can also be false where the real crystal has a lower symmetry."}, "notes": ["The calculation keeps the crystal's symmetry, so it could miss a gap that needs orbitals or charges to order, or atoms to pair."], "structure": {"cell": {"a": 12.425, "b": 3.223, "c": 10.078, "beta": 117.82}, "sites": [["Ni", "2a", 0, 0, 0], ["V", "4i", 0.3261, 0, 0.713], ["Se", "4i", 0.0043, 0, 0.2312], ["Se", "4i", 0.2087, 0, 0.1236], ["Se", "4i", 0.3352, 0, 0.4587]], "relaxed_in": "r²SCAN+rVV10", "starting_structure": "a calculated one from the Alexandria database"}, "values": {"band_gap_eV": 0.0}, "ground_state": {"method": "r²SCAN+rVV10", "program": "dft", "energy_above_hull_meV_per_atom": 76, "band_gap_eV": 0.0, "magnetic_order": "none"}, "notes_on_the_results": {"notes": ["The valence and conduction bands overlap, by at least 0.53 eV."]}, "run_times": {"this_property": ["HSE06 single point with band energies (9 atoms, 108 k-points, bands at 14 k-points): 32 s on 16 vCPUs (AMD EPYC).", "HSE06 single point (9 atoms, 108 k-points): 27 s on 16 vCPUs (AMD EPYC).", "Together these used 16 vCPU-minutes."]}}